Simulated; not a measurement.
{"formula": "SrMg2As2", "space_group": "P-3m1", "property": "orbital make-up of the electronic states", "method": {"name": "r²SCAN+rVV10, with Löwdin's projections of the states", "program": "our DFT code", "known_error": "In our tests on 61 crystals, our DFT code and VASP agreed within 0.05 eV on a centre and 1 point on a share nine times in ten, but another choice of orbitals often changes a share by 10 to 60% of itself, and typically moves a centre by 0.1 eV, or by 0.3 for an early metal's d and 0.7 for a metal's p."}, "notes": ["Our DFT code projects the states on free atoms' orbitals, made orthogonal by Löwdin's method, and our own script averages over energy, so counts and shares are approximate.", "A shell's centre is the mean energy of the middle 80% of its filled states, over all its element's atoms, and its marks are the means around their 10% and 90% points. Its count includes its share of the bonds, so a formally empty shell has one too.", "Energies are from the valence-band top, and states are counted down to −17 eV. A shell may have gaps between its marks, so its centre is a mean and needn't be a level. Weight in a distant band can pull a mark far out, and the centre too.", "The shares of the highest filled and the lowest empty state are means over any states that are degenerate with them. Those within 0.3 eV can differ, since a flatter band nearby can outweigh that state.", "The rest of the states lies in shells that aren't named, such as most elements' outer s, or in no orbital, as between the atoms. Most metals' empty p shells aren't projected on, so their neighbours' counts and shares take in part of that weight.", "The empty d shell of Sr is projected on for the shares, and not for the counts.", "The d shell of Sr is wide enough to take in part of the neighbours' states, so its weight in the filled states can be too high.", "The remaining notes are on the crystal's structure and ground state.", "The gap in r²SCAN+rVV10 is typically 20 to 30% too narrow, by our tests."], "values": {"filled_shells": {"As 4s": {"electrons_per_atom": 1.8, "centre_eV": -9.85, "lower_mark_eV": -10.3, "upper_mark_eV": -8.3}, "As 4p": {"electrons_per_atom": 5.0, "centre_eV": -1.7, "lower_mark_eV": -3.3, "upper_mark_eV": -0.7}}, "shares_within_0.3_eV_of_the_valence_band_top_percent": {"As 4p": 93, "Sr 4d": 4, "the rest": 3}, "shares_within_0.3_eV_of_the_conduction_band_bottom_percent": {"Sr 4d": 62, "As 4p": 7, "As 4s": 1, "the rest": 29}, "shares_of_the_highest_filled_state_percent": {"As 4p": 97, "the rest": 3}, "shares_of_the_lowest_empty_state_percent": {"Sr 4d": 65, "As 4p": 7, "As 4s": 2, "the rest": 26}}, "structure": {"cell": {"a": 4.402, "c": 7.381}, "sites": [["Sr", "1a", 0, 0, 0], ["Mg", "2d", "1/3", "2/3", 0.3714], ["As", "2d", "1/3", "2/3", 0.7381]], "relaxed_in": "r²SCAN+rVV10", "starting_structure": "a calculated one from the Materials Project"}, "ground_state": {"method": "r²SCAN+rVV10", "program": "our DFT code", "energy_above_hull_meV_per_atom": 0, "magnetic_order": "none"}, "run_times": {"this_property": ["Our DFT code, r²SCAN+rVV10 single point with density of states, 2 runs (5 atoms, 196 k-points, 1,800-point k-mesh for the density of states): 4 to 10 s each on 16 vCPUs.", "Of these, the runs added for the analysis of the shells used 2.7 vCPU-minutes.", "Of these, the runs added for the analysis of the band edges used 64 vCPU-seconds."]}}